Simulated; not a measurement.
{"formula": "Ti2Fe2Rh2InAl", "space_group": "P-4m2", "property": "optical response and colour of a metal", "method": {"name": "r²SCAN", "program": "dft", "known_error": "In our tests on 21 metals, its reflectance near 633 nm missed the measured one by 4 percentage points in the median, but by 19 to 28 in copper, TiN and AuAl₂, and in an earlier test by 38 in VN."}, "notes": ["The spectrum is that of independent particles, without local fields or spin–orbit coupling. The free electrons' damping isn't calculated, but taken as 0.1 eV. The transitions between bands are smeared by 0.1 eV, and their lifetimes, which would smooth peaks and dips, are left out.", "A reflectance is a flat surface's at normal incidence, and the colour is that of its mirror reflection in daylight. They and ε are means over polarisations. The film is free-standing and has that mean ε, and the sunlight is AM1.5G. The sphere is far smaller than the wavelength, and a value for a range is a mean over photon energy. The dip is the lowest clear local minimum from 390 to 750 nm, and its place is only rough.", "These are the figures of the magnetic order that is given, and can change much with that order. The plasma energy and colour can be far off if the moments are false.", "The lowest plasmon is taken as the first energy at which ε₁ rises through zero with an ε₂ under 2, or under 5 if that zero is sharp. The strongest peak of energy loss can lie far higher. Over 8 eV ε₁ often grazes zero, so the plasmon can be many eV wide, and another zero could have counted. Its energy hasn't been tested against measurement.", "The remaining notes are on the crystal's structure and ground state.", "r²SCAN puts the magnetic metals Cr, Fe and Co too low in energy beside many of their compounds, so one that has been made can seem unstable, most of all where that element is among its competing phases.", "r²SCAN can give a metal moments that are too large, or that the real one lacks, and can choose the wrong order."], "structure": {"cell": {"a": 4.354, "c": 6.099}, "sites": [["Ti", "1a", 0, 0, 0], ["Ti", "1c", 0.5, 0.5, 0.5], ["Fe", "2g", 0, 0.5, 0.26], ["Rh", "2g", 0, 0.5, 0.7298], ["In", "1b", 0.5, 0.5, 0], ["Al", "1d", 0, 0, 0.5]], "relaxed_in": "r²SCAN", "starting_structure": "a calculated one from the Open Quantum Materials Database"}, "values": {"unscreened_plasma_energy_of_free_electrons_eV": 2.81, "least_unscreened_plasma_energy_over_polarisations_eV": 2.69, "polarisation_of_plasmon_and_onset": "along c", "lowest_plasmon_eV": 15.53, "interband_onset_eV": null, "reflectance_percent": {"450 nm": 53, "550 nm": 49, "633 nm": 49, "650 nm": 51}, "permittivity_at_633_nm": {"ε1": 5.4, "ε2": 19}, "dip_in_reflectance": {"wavelength_nm": 580, "reflectance_percent": 47}, "interband_ε2": {"0.5 eV": 51, "0.75 eV": 42, "1 eV": 34, "1.25 eV": 30, "1.5 eV": 22, "2 eV": 18, "3 eV": 19, "5 eV": 9.4}, "colour_CIELAB": {"L*": 76, "a*": -1, "b*": -4, "C*": 4}, "sunlight_absorbed_by_an_opaque_piece_percent": 46, "daylight_through_a_10_nm_film_percent": 22, "width_of_hyperbolic_range_eV": 0.0, "absorption_of_a_small_sphere_in_water_um2_per_um3": {"400 to 700 nm": 11, "700 to 1350 nm": 4.8}, "mean_interband_ε2_from_800_to_2500_nm": 36}, "ground_state": {"method": "r²SCAN", "program": "dft", "energy_above_hull_meV_per_atom": 101, "magnetic_order": "antiferromagnetic"}, "notes_on_the_results": {"notes": ["The free electrons' plasma energy is 2.81 eV (2.7 across c and 3.0 along c). The plasmon is given for light polarised along c, where the crystal conducts best. That polarisation's ε₁ first rises through zero at 0.36 eV, but with an ε₂ of 53 that is too damped to count as a plasmon. The lowest zero that is sharp, or has little loss, is the plasmon at 15.53 eV.", "Up to 8 eV, the mean ε₂ of the transitions between bands has local peaks of 53 at 0.6 eV and 24 at 2.5 eV. For light polarised along c, the ε₂ of the transitions between bands is already over 1 at 0.3 eV, the lowest energy that is looked at, so no onset is given. A clear window, in which it stays under 1 just above the plasmon, is looked for only where the plasmon lies under 5 eV.", "At 633 nm, depending on the polarisation, it reflects 50% across c and 47% along c, a contrast of 3 points.", "The absorption of a small sphere of it in water has no strong, clear peak between 0.5 and 5 eV, but rises to 57 μm² per μm³ by 5 eV. The sphere's plasmon needs ε₁ near −3.5 and a small ε₂.", "From 0.67 eV to 0.88 eV, ε₁ is negative for one polarisation and positive for another, and that is the widest of several such stretches. But to count as hyperbolic it has to be larger in size than ε₂ in both, and no such range is 0.05 eV wide. Within that stretch it comes nearest at 0.76 eV, where ε is 13 + 43i across c and −3.0 + 43i along c."]}, "run_times": {"this_property": ["r²SCAN single point with independent-particle optics (8 atoms, 768 k-points, 384-point k-mesh for the optics, 120 bands, k·p interpolation between the k-points, spin-polarised): 72 s on 16 vCPUs (AMD EPYC)."]}}